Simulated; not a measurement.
{"formula": "C32H28F6N8O4Zn", "space_group": "P-1", "property": "point defect", "of": {"defect": "S on F's site", "site": ["F", "2i", 0.4954, 0.999, 0.662]}, "method": {"name": "DD-RSH-CAM supercell at one k-point, with the atoms held where r²SCAN+rVV10 left them after a search in PBEsol, and corrected for its size", "program": "VASP 6.6.1, with our DFT code for the band gap and the permittivities, and pydefect 0.10.1 for the correction", "known_error": "Four deep acceptors' levels were 0.4 to 1.2 eV deeper than measured."}, "notes": ["Only the nearest neighbours are listed, so longer bonds may be left out.", "In our tests on nine oxides of Zn, Cd or main-group metals, DD-RSH-CAM's gap was always wider than the measured one, by 0.7 eV on average. So this gap may be too wide, and levels may lie nearer one edge or both than is given.", "The remaining notes are on the crystal's structure and ground state.", "The gap in r²SCAN+rVV10 is typically 20 to 30% too narrow, by our tests."], "caution": "Some of these results are doubtful; see the notes after them.", "values": {"host_band_gap_eV": 7.2, "stable_charges": [1, 0, -1], "transition_levels": [{"charges": "+1/0", "above_valence_band_eV": 2.56, "below_conduction_band_eV": 4.64}, {"charges": "0/-1", "above_valence_band_eV": 3.19, "below_conduction_band_eV": 4.01}]}, "structure": {"cell": {"a": 8.549, "b": 9.189, "c": 11.257, "alpha": 83.12, "beta": 69.02, "gamma": 68.01}, "sites": [["Zn", "1a", 0, 0, 0], ["C", "2i", 0.0108, 0.3094, 0.3957], ["C", "2i", 0.018, 0.184, 0.2063], ["C", "2i", 0.0958, 0.6302, 0.0623], ["C", "2i", 0.1036, 0.9067, 0.608], ["C", "2i", 0.1063, 0.9844, 0.703], ["C", "2i", 0.1611, 0.5715, 0.5238], ["C", "2i", 0.2204, 0.5133, 0.103], ["C", "2i", 0.2278, 0.5923, 0.3933], ["C", "2i", 0.2574, 0.4424, 0.58], ["C", "2i", 0.2694, 0.7339, 0.0894], ["C", "2i", 0.3583, 0.0917, 0.8795], ["C", "2i", 0.3898, 0.4853, 0.3182], ["C", "2i", 0.4188, 0.3354, 0.5053], ["C", "2i", 0.4676, 0.5081, 0.1774], ["C", "2i", 0.4843, 0.3565, 0.3749], ["C", "2i", 0.4674, 0.9915, 0.2329], ["O", "2i", 0.2606, 0.0107, 0.9149], ["O", "2i", 0.3383, 0.2202, 0.9177], ["N", "2i", 0.0232, 0.8004, 0.6673], ["N", "2i", 0.0306, 0.9262, 0.8184], ["N", "2i", 0.1283, 0.7673, 0.0537], ["N", "2i", 0.3292, 0.5814, 0.12], ["H", "2i", -0.0159, 0.6263, 0.0408], ["H", "2i", 0.0897, 0.3663, 0.3213], ["H", "2i", 0.0926, 0.2423, 0.4532], ["H", "2i", 0.0885, 0.2484, 0.1352], ["H", "2i", 0.1535, 0.914, 0.5058], ["H", "2i", 0.1597, 0.0755, 0.6963], ["H", "2i", 0.1518, 0.6929, 0.35], ["H", "2i", 0.2058, 0.4259, 0.682], ["H", "2i", 0.2498, 0.3889, 0.1131], ["H", "2i", 0.3329, 0.814, 0.0929], ["H", "2i", 0.3913, 0.7288, 0.6836], ["H", "2i", 0.444, 0.6053, 0.8694], ["H", "2i", 0.4936, 0.2346, 0.5482], ["H", "2i", 0.4539, 0.4159, 0.8416], ["F", "2i", 0.3475, 0.9185, 0.2678], ["F", "2i", 0.3829, 0.1398, 0.2031], ["F", "2i", 0.4954, 0.999, 0.662]], "relaxed_in": "r²SCAN+rVV10", "starting_structure": "a measured one from the Crystallography Open Database"}, "ground_state": {"method": "r²SCAN+rVV10", "program": "our DFT code", "energy_above_hull_meV_per_atom": 280, "magnetic_order": "none"}, "notes_on_the_results": {"notes": ["Charges from +1 to −1 were calculated, in a supercell of 79 atoms whose images lie 8.5 Å apart. There, at one mean-value k-point, away from Γ, VASP relaxed eleven defect structures with PBEsol, and then, with r²SCAN+rVV10, the best at each charge that the defect held. A relaxation stops, often at its first step in the second functional, once it is predicted to gain under 4 meV more in the first or 8 meV in the second, and that gain is counted. One that runs out of steps may have up to 50 meV left. The size correction (after Kumagai and Oba) uses a static permittivity of 3.3 to 3.6 by axis. Of three sites it is on the one that is lowest at a charge of −1, by 0.08 and 0.10 eV in PBEsol. Its other charges were started only there, and on another site its levels may differ.", "VASP then ran DD-RSH-CAM on three of the defect's structures and on the perfect cell, with the atoms held. Those are the states that were stable in r²SCAN or might become so, and the hybrid hasn't tested any other charge. The valence-band top is the perfect cell's highest level, moved by r²SCAN's step from its k-point to the true top, and the gap of 7.2 eV is DD-RSH-CAM's by our DFT code. DD-RSH-CAM's share of exact exchange falls from 100% at short range to 39% at long range, which is the inverse of the crystal's electronic permittivity, and is half way between at 0.4 Å.", "As the Fermi level rises through the gap, the defect's charge goes from +1 to 0, then −1. (+1/0) lies 2.56 eV above the valence-band top and 4.64 eV below the conduction-band bottom. (0/−1) lies 3.19 eV above the valence-band top and 4.01 eV below the conduction-band bottom.", "Counting from the valence-band top, the study from r²SCAN+rVV10's energies, in HSE06's gap of 5.3 eV, has (+1/0) at 1.80 eV; (0/−1) at 2.21 eV. That puts (+1/0) 3.47 eV and (0/−1) 3.06 eV below HSE06's conduction-band bottom.", "At a charge of −1, it has 1 C at 1.72 Å, where F had 1 C at 1.35 Å, and lies 0.4 Å off the site. At a charge of 0, with one unpaired electron and 81% of the atoms' spin on one S, it has 1 C at 1.76 Å, where F had 1 C at 1.35 Å, and lies 0.8 Å off the site, and one F atom has moved 1.5 Å off its site. At a charge of +1, it has 1 C at 1.59 Å, where F had 1 C at 1.35 Å, and lies 0.7 Å off the site, and one F atom has moved 0.9 Å off its site.", "At a charge of +1, DD-RSH-CAM leaves a force of 1.8 eV/Å, net of any in the perfect cell, on an atom, so that state might gain up to some tenths of an eV by relaxing."]}, "run_times": {"this_property": ["Our DFT code, r²SCAN DFPT permittivity and Born charges with their ground state (79 atoms, 18 k-points, further k-points of its own for the field's response): 69 s on 16 vCPUs (Intel Xeon).", "Our DFT code, RPA@r²SCAN dielectric matrix at one q-point with its ground state (79 atoms, 1 k-point, 3,193 empty bands, 100 eV screening cutoff): 4.1 min on 16 vCPUs (Intel Xeon).", "Our DFT code, DD-RSH-CAM single point (79 atoms, 12 k-points): 6.3 min on 32 vCPUs (Intel Xeon).", "Our DFT code, DD-RSH-CAM's screened stand-in single point with band energies (79 atoms, 12 k-points, bands at 2 k-points): 6.7 min on 32 vCPUs (Intel Xeon).", "Our DFT code, r²SCAN single point, 2 runs (79 atoms): 7 s (18 k-points) and 25 s (60 k-points) on 16 vCPUs (AMD EPYC).", "Our DFT code, r²SCAN single point with band energies, 4 runs (79 atoms): from 15 s (18 k-points, bands at 15 k-points) to 44 s (36 k-points, bands at 4 k-points) on 16 vCPUs, summing to 2.2 min.", "Our DFT code, HSE06 single point with band energies (79 atoms, 12 k-points, bands at 2 k-points): 5.1 min on 32 vCPUs (Intel Xeon).", "Our DFT code, r²SCAN DFPT Γ-point phonons, permittivity and Born charges with their ground state (79 atoms, 18 k-points, further k-points of its own for the field's response): 3.1 min on 16 vCPUs (AMD EPYC).", "pydefect, finite-size charge corrections, 12 runs: 2 to 3 s each on 4 vCPUs, summing to 28 s.", "Its runs, timed or not, include those on the perfect crystal, and the semilocal search for the defect's structures."]}}